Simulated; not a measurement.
{"formula": "Ba3MgAg3", "space_group": "C2/m", "property": "plasma frequency and Fermi velocity", "method": {"name": "r²SCAN", "program": "The DFT code and BoltzTraP2 26.3.1", "known_error": "In our tests on 28 metals, its plasma frequencies missed the measured ones by 13% in the median and were mostly too high, most of all in the magnets Fe and FeSn, at 1.7 and 2.6 times the measured."}, "notes": ["BoltzTraP2 interpolated the bands from 7046 irreducible k-points. The sums over the Fermi surface are at 300 K, without spin–orbit coupling. The plasma frequency is Drude's, unscreened. All electrons are taken to have one mean free path λ, which isn't calculated. Correlations that make electrons heavier are left out."], "structure": {"cell": {"a": 13.144, "b": 4.722, "c": 16.591, "beta": 110.69}, "sites": [["Ba", "4i", 0.0219, 0, 0.3808], ["Ba", "4i", 0.1004, 0, 0.9223], ["Ba", "4i", 0.241, 0, 0.2355], ["Mg", "4i", 0.2537, 0, 0.5795], ["Ag", "4i", 0.377, 0, 0.4607], ["Ag", "4i", 0.4009, 0, 0.9215], ["Ag", "4i", 0.4488, 0, 0.7627]], "relaxed_in": "r²SCAN", "starting_structure": "a calculated one from the Alexandria database"}, "values": {"plasma_frequency_eV": 2.4, "rms_fermi_velocity_1e5_m_per_s": 3.42, "resistivity_times_mean_free_path_1e-16_ohm_m2": 31.5, "lowest_plasma_frequency_eV": 2.13, "highest_plasma_frequency_eV": 2.65, "resistivity_times_mean_free_path_along_best_axis_1e-16_ohm_m2": 27.0, "resistivity_times_mean_free_path_along_worst_axis_1e-16_ohm_m2": 37.3}, "ground_state": {"method": "r²SCAN", "program": "dft", "energy_above_hull_meV_per_atom": 16, "magnetic_order": "none"}, "notes_on_the_results": {"notes": ["The plasma frequency is 2.65 eV along b, 2.40 at 13° from the normal to the ab plane and 2.13 at 13° from a, with a root mean square of 2.40. On their own k-mesh, these sums have 0.65 states per eV and atom at the Fermi level.", "The resistivity times λ is 27.0 × 10⁻¹⁶ Ω m² along b, 31.7 at 5° from [101] and 37.3 at 9° from [10−1], with a harmonic mean of 31.5."]}, "run_times": {"this_property": ["r²SCAN single point with band energies, 21 runs (14 atoms, 108 k-points): from 22 s (bands at 53 k-points) to 94 s (bands at 881 k-points) on 16 vCPUs (AMD EPYC), summing to 22 min.", "BoltzTraP2, band interpolation and Boltzmann transport, 5 runs (14 atoms): from 3 s (9 bands, 53 irreducible k-points) to 35 s (10 bands, 2,482 irreducible k-points) on 4 vCPUs (AMD EPYC), summing to 51 s.", "BoltzTraP2, band interpolation and Boltzmann transport (14 atoms, 10 bands, 7,046 irreducible k-points): 2.9 min on 32 vCPUs (AMD EPYC).", "Together these used 7.4 vCPU-hours."]}}